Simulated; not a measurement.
{"formula": "Gd2SnI2", "space_group": "P-3m1", "property": "phonon spectrum", "method": {"name": "harmonic phonons by finite displacements in r²SCAN+rVV10", "program": "The DFT code for the forces and phonopy 4.13 for the interpolation, with our own scripts for the force constants and sums", "known_error": "In our tests of r²SCAN on magnetic insulators, mostly with a U, the highest optical frequency at Γ, without any longitudinal shift, was typically 1% from the measured one and at worst 35% (17 crystals), and the entropy, which lacks the spins' part, up to 22% too low (4)."}, "notes": ["The force constants are from frozen waves at 4 distinct wavevectors, on a superlattice that is at least 8 Å across. The softest waves were calculated again with more k-points.", "The band gap in r²SCAN+rVV10 is too small for Born charges, so the LO–TO splitting is left out near Γ, and the top of each band of modes may be too low. So may the highest frequency, and any gap between the bands may be too wide or not be real.", "The sums over the modes are given whether or not the crystal survives to each temperature, and leave out anharmonicity, thermal expansion and the spins' part.", "An instability between the calculated wavevectors could be missed, as could a weak one to a uniform strain.", "The Debye temperature is that of a Debye spectrum with the same mean frequency, and can lie far from the usual one, which rests on the sound waves.", "The dispersion's lines are in the reciprocal axes of the conventional cell, and run from Γ up to the wave that doubles the primitive cell. A point with * is interpolated, which is least sure for the lowest branches, and can make a real mode imaginary. On a superlattice under 10 Å across, a low mode with * can be off by half or more, as one was in our test of HfVGe. Without the LO–TO splitting, its longitudinal modes may be too low at ζ = 0, and any interpolated point is less sure.", "The values leave out spin–orbit coupling.", "The remaining notes are on the crystal's structure and ground state.", "With spin–orbit coupling a gap in r²SCAN+rVV10 is usually too narrow, so it needn't be nearer the real one than the gap without.", "r²SCAN+rVV10 can choose the wrong magnetic order, or give one to a crystal that really has none."], "caution": "Some of these results are doubtful; see the notes after them.", "structure": {"cell": {"a": 4.399, "c": 10.733}, "sites": [["Gd", "2d", "1/3", "2/3", 0.1601], ["Sn", "1a", 0, 0, 0], ["I", "2d", "1/3", "2/3", 0.6597]], "relaxed_in": "r²SCAN+rVV10", "starting_structure": "a calculated one, made by putting other elements into a structure from the Materials Project or the Crystallography Open Database and relaxing it with the learned potential PET-OMat"}, "values": {"has_imaginary_modes": false, "highest_frequency_cm-1": 172, "optical_frequencies_at_gamma_cm-1": [55, 55, 76, 77, 77, 95, 95, 109, 128, 128, 145, 163], "frequencies_at_zone_boundary_cm-1": {"A": [12, 12, 24, 52, 52, 68, 79, 79, 95, 95, 116, 128, 128, 135, 172], "L": [50, 52, 64, 67, 70, 80, 84, 93, 95, 104, 104, 127, 135, 145, 153], "M": [50, 51, 62, 70, 73, 79, 82, 92, 96, 105, 105, 127, 133, 145, 153]}, "dispersion_cm-1": {"(ζ, 0, 0)": {"ζ = 0": [0, 0, 0, 55, 55, 76, 77, 77, 95, 95, 109, 128, 128, 145, 163], "ζ = 1/8*": [20, 24, 37, 56, 59, 67, 77, 90, 93, 94, 112, 127, 128, 144, 160], "ζ = 1/4*": [39, 43, 58, 61, 66, 68, 78, 89, 91, 106, 110, 125, 128, 146, 153], "ζ = 3/8*": [49, 51, 60, 66, 70, 79, 81, 91, 92, 102, 115, 128, 128, 146, 152], "ζ = 1/2": [50, 51, 62, 70, 73, 79, 82, 92, 96, 105, 105, 127, 133, 145, 153]}, "(ζ, ζ, 0)": {"ζ = 0": [0, 0, 0, 55, 55, 76, 77, 77, 95, 95, 109, 128, 128, 145, 163], "ζ = 1/6*": [43, 54, 59, 62, 66, 70, 82, 88, 89, 111, 111, 116, 135, 146, 150], "ζ = 1/4*": [57, 57, 67, 69, 70, 76, 83, 91, 98, 102, 108, 121, 141, 144, 147], "ζ = 1/3*": [60, 60, 70, 72, 72, 79, 81, 95, 95, 110, 110, 113, 142, 145, 145], "ζ = 1/2": [50, 51, 62, 70, 73, 79, 82, 92, 96, 105, 105, 127, 133, 145, 153]}, "(0, 0, ζ)": {"ζ = 0": [0, 0, 0, 55, 55, 76, 77, 77, 95, 95, 109, 128, 128, 145, 163], "ζ = 1/8*": [4, 4, 8, 54, 54, 75, 77, 77, 95, 95, 110, 128, 128, 143, 165], "ζ = 1/4*": [8, 8, 16, 53, 53, 72, 78, 78, 95, 95, 112, 128, 128, 139, 168], "ζ = 3/8*": [11, 11, 22, 52, 52, 69, 78, 78, 95, 95, 115, 128, 128, 136, 171], "ζ = 1/2": [12, 12, 24, 52, 52, 68, 79, 79, 95, 95, 116, 128, 128, 135, 172]}}, "density_of_states": {"bin_width_cm-1": 10, "percent_of_modes": [0, 0, 1, 2, 3, 11, 15, 9, 10, 10, 7, 7, 7, 4, 10, 4, 1, 0]}, "mean_frequency_cm-1": 93, "mean_frequency_by_element_cm-1": {"Gd": 95, "Sn": 121, "I": 77}, "debye_temperature_of_the_mean_frequency_K": 178, "widest_gap_cm-1": 0, "zero_point_energy_meV_per_atom": 17.3, "vibrational_free_energy_meV_per_atom": {"50 K": 16, "100 K": 8, "200 K": -24, "298 K": -67, "600 K": -244, "1000 K": -539}, "vibrational_entropy_J_per_K_mol_atoms": {"50 K": 8.9, "100 K": 21.5, "200 K": 37.4, "298 K": 47.0, "600 K": 64.3, "1000 K": 77.0}, "isochoric_heat_capacity_J_per_K_mol_atoms": {"50 K": 14.4, "100 K": 21.3, "200 K": 23.9, "298 K": 24.5, "600 K": 24.8, "1000 K": 24.9}, "isochoric_specific_heat_at_298_K_J_per_g_K": 0.178, "mean_on_site_force_constant_N_per_m": {"Gd": 93, "Sn": 111, "I": 48}, "rms_displacement_along_one_axis_at_298_K_Å": {"Gd": 0.098, "Sn": 0.093, "I": 0.117}, "rms_displacement_along_one_axis_at_0_K_Å": {"Gd": 0.037, "Sn": 0.037, "I": 0.044}, "rms_displacement_by_axis_at_298_K_Å": {"Gd": {"c": 0.104, "perpendicular to c": 0.095}, "Sn": {"c": 0.096, "perpendicular to c": 0.091}, "I": {"c": 0.111, "perpendicular to c": 0.121}}}, "ground_state": {"method": "r²SCAN+rVV10", "program": "dft", "energy_above_hull_meV_per_atom": 0, "magnetic_order": "antiferromagnetic"}, "notes_on_the_results": {"notes": ["With so small a gap the electrons are smeared by 0.15 eV, as a metal's are, which can put some of them across it.", "The zone's boundary is listed only where a wave doubles the cell. The softest mode there has 48% of its kinetic energy on Gd, 34% on I and 18% on Sn, and moves the atoms mostly perpendicular to c.", "The spectrum has no gap wider than 6 cm⁻¹.", "The displacements are rough, since they rest on long waves that slide layers, chains or molecules past one another.", "The forces are those of its calculated antiferromagnetic order at 0 K.", "The remaining notes are on the crystal's structure and ground state.", "In r²SCAN+rVV10, a gap as narrow as this crystal's is often half the real one, or less."]}, "run_times": {"this_property": ["r²SCAN+rVV10 single point, 26 runs (spin-polarised): from 15 s (5 atoms, 576 k-points) to 7.3 min (10 atoms, 972 k-points) on 16 vCPUs, summing to 41 min.", "phonopy, phonon spectrum and thermal properties from given force constants (5 atoms): 2 s on 4 vCPUs (Intel Xeon).", "phonopy, phonon density of states from given force constants (5 atoms): 2 s on 4 vCPUs (Intel Xeon).", "phonopy, phonon dispersion from given force constants (5 atoms): 2 s on 4 vCPUs (Intel Xeon).", "Together these used 11 vCPU-hours."]}}